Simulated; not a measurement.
{"formula": "Mg3IO6", "space_group": "R-3", "property": "effective masses", "method": {"name": "r²SCAN without spin–orbit coupling or phonons, as the bare bands' conductivity masses, averaged over each edge's carriers at 300 K", "program": "The DFT code and BoltzTraP2 26.3.1", "known_error": "We have no test on bands as narrow as its holes', whose masses depend strongly on the functional, and whose real carriers often hop as small polarons, while in our tests the electrons' masses of 12 semiconductors were 8% off HSE06's."}, "notes": ["A carrier's mass is the harmonic mean over directions.", "The distance to the next band is the least at one k-point, among the states within 0.1 eV of the edge.", "Coordinates of k are in the reciprocal axes of the conventional cell.", "The remaining notes are on the crystal's structure and ground state.", "The gap in r²SCAN is typically 20 to 30% too narrow, by our tests."], "values": {"electron_mass_mₑ": 1.5, "electron_masses_by_direction_mₑ": {"in the ab plane": 1.7, "along c": 1.3}, "electron_density_of_states_mass_mₑ": 1.5, "effective_density_of_conduction_states_at_300_K_per_cm3": 4.8e+19, "conduction_bottom_at": "Γ", "distance_to_the_next_conduction_band_eV": 1.74, "hole_mass_mₑ": 9.2, "hole_masses_by_direction_mₑ": {"in the ab plane": 8.1, "along c": 13}, "hole_density_of_states_mass_mₑ": 14, "effective_density_of_valence_states_at_300_K_per_cm3": 1.3e+21, "valence_top_at": "zone-boundary point k = (0, 0.5, 1)", "distance_to_the_next_valence_band_eV": 2.12}, "structure": {"cell": {"a": 8.682, "c": 10.703}, "sites": [["Mg", "18f", 0.0317, 0.251, 0.216], ["I", "3a", 0, 0, 0], ["I", "3b", 0, 0, 0.5], ["O", "18f", 0.0177, 0.1906, 0.8729], ["O", "18f", 0.0475, 0.1975, 0.4013]], "relaxed_in": "r²SCAN", "starting_structure": "a calculated one from the Alexandria database"}, "ground_state": {"method": "r²SCAN", "program": "dft", "energy_above_hull_meV_per_atom": 45, "magnetic_order": "none"}, "run_times": {"this_property": ["r²SCAN single point with band energies, 5 runs (20 atoms, 54 k-points): from 7 s (bands at 48 k-points) to 20 s (bands at 320 k-points) on 16 vCPUs (Intel Xeon), summing to 67 s.", "BoltzTraP2, band interpolation and Boltzmann transport (20 atoms, 2 bands, 346 irreducible k-points): 3 s on 4 vCPUs (AMD EPYC).", "Together these used 18 vCPU-minutes."]}}